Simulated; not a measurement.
{"formula": "Na5InO4", "space_group": "Pmmn", "property": "orbital make-up of the electronic states", "method": {"name": "r²SCAN, with Löwdin's projections of the states", "program": "our DFT code", "known_error": "In our tests on 61 crystals, our DFT code and VASP agreed within 0.05 eV on a centre and 1 point on a share nine times in ten, but another choice of orbitals often changes a share by 10 to 60% of itself, and typically moves a centre by 0.1 eV, or by 0.3 for an early metal's d and 0.7 for a metal's p."}, "notes": ["Our DFT code projects the states on free atoms' orbitals, made orthogonal by Löwdin's method, and our own script averages over energy, so counts and shares are approximate.", "A shell's centre is the mean energy of the middle 80% of its filled states, over all its element's atoms, and its marks are the means around their 10% and 90% points. Its count includes its share of the bonds, so a formally empty shell has one too.", "What a shell has below the lowest energy that is counted, as in the 2s bands of N, O and F, is left out, so its count can be short.", "Energies are from the valence-band top, and states are counted down to −12 eV, or −17 for In 5s. A shell may have gaps between its marks, so its centre is a mean and needn't be a level. Weight in a distant band can pull a mark far out, and the centre too.", "The shares of the highest filled and the lowest empty state are means over any states that are degenerate with them. Those within 0.3 eV can differ, since a flatter band nearby can outweigh that state.", "These states are calculated without spin–orbit coupling, which would split In 5p.", "The remaining notes are on the crystal's structure and ground state.", "A real form can lie above another if it is made at high pressure or temperature. DFT can also misrank two forms, as r²SCAN puts rutile above anatase, and hcp Co above bcc.", "The gap of an oxide of Zn, Cd, In or tetravalent Sn in r²SCAN is often half the real one."], "caution": "Some of these results are doubtful; see the notes after them.", "structure": {"origin_choice": 2, "cell": {"a": 7.365, "b": 7.573, "c": 5.453}, "sites": [["Na", "2a", 0.25, 0.25, 0.1967], ["Na", "8g", 0.0101, 0.5554, 0.2557], ["In", "2b", 0.25, 0.75, 0.7794], ["O", "4e", 0.25, 0.5166, 0.9828], ["O", "4f", 0.5119, 0.25, 0.4216]], "relaxed_in": "r²SCAN", "starting_structure": "a calculated one from the Materials Project"}, "values": {"filled_shells": {"In 5s": {"electrons_per_atom": 0.8, "centre_eV": -5.17, "lower_mark_eV": -16.3, "upper_mark_eV": -3.5}, "In 5p": {"electrons_per_atom": 0.9, "centre_eV": -1.69, "lower_mark_eV": -4.9, "upper_mark_eV": -1.3}, "O 2p": {"electrons_per_atom": 5.2, "centre_eV": -0.75, "lower_mark_eV": -2.3, "upper_mark_eV": -0.1}}, "shares_within_0.3_eV_of_the_valence_band_top_percent": {"O 2p": 96, "the rest": 4}, "shares_within_0.3_eV_of_the_conduction_band_bottom_percent": {"O 2p": 11, "In 5s": 6, "the rest": 82}, "shares_of_the_highest_filled_state_percent": {"O 2p": 97, "the rest": 3}, "shares_of_the_lowest_empty_state_percent": {"O 2p": 7, "In 5s": 6, "the rest": 87}}, "ground_state": {"method": "r²SCAN", "program": "our DFT code", "energy_above_hull_meV_per_atom": 6, "magnetic_order": "none"}, "notes_on_the_results": {"notes": ["The rest of the states lies in shells that aren't named, such as most elements' outer s, or in no orbital, as between the atoms. At the conduction-band bottom it is so large that the named shells are a poor description. Most metals' empty p shells aren't projected on, so their neighbours' counts and shares take in part of that weight.", "The remaining notes are on the crystal's structure and ground state.", "The crystal lies 6 meV per atom above another structure of this formula, one from the Materials Project in space group Pbca."]}, "run_times": {"this_property": ["Our DFT code, r²SCAN single point with density of states (20 atoms, 80 k-points, 640-point k-mesh for the density of states): 31 s on 16 vCPUs (AMD EPYC)."]}}